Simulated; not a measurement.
{"formula": "Mg6PdPt", "space_group": "R-3m", "property": "Bader charges", "method": {"name": "r²SCAN, with Bader's analysis of the density", "program": "our DFT code", "known_error": "In our tests on over 100 crystals, our DFT code's and VASP's mean charges of an element differed by 0.01 e in the median, and by about 0.3 e at most, in perchlorates, where our DFT code's match a calculation with all the electrons."}, "notes": ["Sites are numbered by element in the order of the structure's list, and are given only where an element's atoms differ by 0.05 e or more.", "A Bader charge is not an oxidation state: in a salt it's usually smaller, and in an alloy it also counts how the atoms share the space.", "Our own script averages the atoms' charges, and gives any maximum of the density on a bond between two like atoms of a non-metal or metalloid to those atoms.", "Electrons between the atoms, as in an electride, count as an atom's unless the density has a maximum there.", "The values leave out spin–orbit coupling."], "structure": {"cell": {"a": 4.639, "c": 22.734}, "sites": [["Mg", "6c", 0, 0, 0.1256], ["Mg", "6c", 0, 0, 0.2493], ["Mg", "6c", 0, 0, 0.3755], ["Pd", "3a", 0, 0, 0], ["Pt", "3b", 0, 0, 0.5]], "relaxed_in": "r²SCAN", "starting_structure": "a calculated one from the Alexandria database"}, "values": {"mean_charges_e": {"Mg": 1.46, "Pd": -4.14, "Pt": -4.61}, "charges_of_unlike_sites_e": {"Mg1": 1.52, "Mg2": 1.36, "Mg3": 1.5}, "mean_basin_volumes_Å3": {"Mg": 6.9, "Pd": 48.6, "Pt": 51.5}}, "ground_state": {"method": "r²SCAN", "program": "our DFT code", "energy_above_hull_meV_per_atom": 72, "magnetic_order": "none"}, "run_times": {"this_property": ["Our DFT code, r²SCAN single point with Bader charges (8 atoms, 784 k-points): 23 s on 4 vCPUs (Intel Xeon)."]}}